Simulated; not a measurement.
{"formula": "Bi2ZnSnO6", "space_group": "P2_1/c", "property": "refractive index and optical absorption", "method": {"name": "r²SCAN by independent particles, moved to HSE06's gap, without excitons, local fields, phonons or spin–orbit coupling", "program": "dft", "known_error": "In our tests on 54 crystals with direct gaps over 1.2 eV, it missed the refractive index measured below the gap by 3% on average, while Abbe numbers were about a quarter too high, and absorption near the edge was often only half the measured."}, "notes": ["If p, d or f levels of Bi form a band edge, spin–orbit coupling mixes them, which can brighten a weak or forbidden transition, though not one that parity forbids.", "The onsets share the error of HSE06's gap. In our tests on 56 compounds of Tl, Pb or Bi, HSE06 without spin–orbit coupling missed the measured gap by 0.5 eV on average, and was usually too wide.", "Coordinates of k are in the reciprocal axes of the conventional cell.", "The remaining notes are on the crystal's structure and ground state.", "With spin–orbit coupling a gap in r²SCAN is usually too narrow, so it needn't be nearer the real one than the gap without."], "caution": "Some of these results are doubtful; see the notes after them.", "structure": {"cell": {"a": 5.516, "b": 5.886, "c": 9.616, "beta": 124.58}, "sites": [["Bi", "4e", 0.2416, 0.0473, 0.751], ["Zn", "2a", 0, 0, 0], ["Sn", "2d", 0.5, 0, 0.5], ["O", "4e", 0.1352, 0.183, 0.4501], ["O", "4e", 0.2743, 0.6958, 0.4482], ["O", "4e", 0.3656, 0.036, 0.2506]], "relaxed_in": "r²SCAN", "starting_structure": "a calculated one from the Alexandria database"}, "values": {"refractive_index_at_long_wavelengths": 2.35, "electronic_permittivity": 5.54, "refractive_index_at_589_nm": 2.45, "refractive_index_at_589_nm_by_polarisation": {"along b": 2.42, "at 14° from c": 2.45, "at 21° from a": 2.47}, "birefringence_at_long_wavelengths": 0.04, "birefringence_at_589_nm": 0.043, "abbe_number": 20, "onset_of_direct_absorption_at_1_per_μm_eV": 4.14, "onset_above_band_gap_eV": 0.11, "onset_of_direct_absorption_at_10_per_μm_eV": 4.29, "direct_absorption_at_589_nm_per_μm": 0, "efficiency_of_an_ideal_solar_cell_0.5_μm_thick_by_direct_absorption_percent": 0.0}, "ground_state": {"method": "r²SCAN", "program": "dft", "energy_above_hull_meV_per_atom": 72, "magnetic_order": "none"}, "notes_on_the_results": {"notes": ["Every transition is moved up by 0.71 eV, which makes the least direct gap 4.13 eV, as in HSE06. The band gap in HSE06 is 4.03 eV, and without phonons nothing is absorbed between the two.", "The transition across r²SCAN's least direct gap, at a point near k = (0, 0.27, 0), is weak: its Kane energy 2|p|²/m is 0.31 eV, as a mean over polarisations. That is summed over the 2 transitions within about 0.03 eV of the lowest. The first transition at that point whose mean Kane energy is 1 eV or more lies 0.69 eV higher.", "The polarisations' onsets lie close together: their spread, from where one reaches 1 per μm to where all do, is 0.04 eV.", "Up to 11 eV, the mean ε₂, smoothed by 0.1 eV, has a peak of 9.0 at 6.1 eV.", "Spin–orbit coupling, which is left out, narrows the least direct gap by 0.51 eV, and may move the onsets by as much.", "The remaining notes are on the crystal's structure and ground state.", "Without spin–orbit coupling, a wide gap in r²SCAN of an oxide of Bi is typically within about 10% of the measured edge of absorption."]}, "run_times": {"this_property": ["HSE06 single point with band energies (20 atoms, 24 k-points, bands at 10 k-points): 23 s on 16 vCPUs (AMD EPYC).", "r²SCAN single point with independent-particle optics (20 atoms, 72 k-points, 36-point k-mesh for the optics, 149 bands, k·p interpolation between the k-points): 75 s on 4 vCPUs (AMD EPYC).", "r²SCAN single point with independent-particle optics (20 atoms, 72 k-points, 1 k-point for the optics, 31 empty bands): 34 s on 4 vCPUs (AMD EPYC).", "Together these used 13 vCPU-minutes."]}}